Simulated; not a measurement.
{"formula": "Ti4CoNiAs2", "space_group": "Pm", "property": "magnetic ground state among collinear orders", "method": {"name": "r²SCAN", "program": "dft", "known_error": "On metals of V to Ni other than oxides and halides in our tests, it told rightly whether a magnet has a net moment or is an antiferromagnet in 82 of 96, made strong magnets' net moments 14% too large on average, and gave moments to 13 of 22 that have no magnetic order. Its competing phases and elements may have used any of our builds. Put on one zero, their energies agreed within 0.13 meV per atom in nine of ten, but about one magnetic run in fifty ended in another state."}, "notes": ["The moments are spins alone, and a site's is that within a sphere whose radius is about 0.4 of its atom's shortest bond.", "A label such as Ti1 counts that element's sites, in the structure's order.", "r²SCAN puts the magnetic metals Cr, Fe and Co too low in energy beside many of their compounds, so one that has been made can seem unstable, most of all where that element is among its competing phases.", "Plain r²SCAN's moments in the antiferromagnetic metals that we tested were about right where the measured ones are large, but 1 to 2 μB too high where those are about 2 μB or less. Plain r²SCAN also gives moments, small or large, to many metals that have no magnetic order."], "caution": "Some of these results are doubtful; see the notes after them.", "values": {"magnetic_order": "antiferromagnetic", "kind_of_order_is_decided_in_this_method": false, "net_moment_μB_per_formula_unit": 0.0, "site_moments_μB": {"Ti1": [0.1, -0.1], "Ti2": [0.09, -0.09], "Co": [0.6, -0.6]}, "list_of_orders": [{"order": "the ground state's order (spins opposed in all of the Co–Co pairs at 3.55 Å, all at 5.01 Å and none at 7.07 Å)", "energy_meV_per_magnetic_atom": -3.3}, {"order": "spins opposed in all of the Co–Co pairs at 3.55 Å, all at 5.01 Å and half at 7.07 Å", "energy_meV_per_magnetic_atom": -2.6}, {"order": "spins opposed in all of the Co–Co pairs at 3.55 Å, all at 5.01 Å and all at 7.07 Å (0.5 μB on Co)", "energy_meV_per_magnetic_atom": -2.1}, {"order": "no moments", "energy_meV_per_magnetic_atom": 0}]}, "structure": {"cell": {"a": 5.007, "b": 3.547, "c": 7.079, "beta": 109.48}, "sites": [["Ti", "1a", 0, 0, 0], ["Ti", "1a", 0.4586, 0, 0.4875], ["Ti", "1b", 0.0682, 0.5, 0.653], ["Ti", "1b", 0.5263, 0.5, 0.1262], ["Co", "1a", 0.3857, 0, 0.87], ["Ni", "1b", 0.1318, 0.5, 0.2715], ["As", "1a", 0.8878, 0, 0.3601], ["As", "1b", 0.6358, 0.5, 0.7754]], "relaxed_in": "r²SCAN", "starting_structure": "a calculated one from the Open Quantum Materials Database"}, "ground_state": {"method": "r²SCAN", "program": "dft", "energy_above_hull_meV_per_atom": 89}, "notes_on_the_results": {"notes": ["By their coarse meshes of k-points, the list's energies can be several meV off.", "The magnetic order is undecided, since the lowest states are too close to rank with confidence. The values are for one of them. Spins are opposed in all of the Co–Co pairs at 3.55 Å and in all at 5.01 Å. The spins form alternating (110) layers, 2.8 Å apart. DFT often gives a metal weak moments that the real one lacks, so this one's may not be real.", "This is the lowest state found from 11 collinear starts. The list's distances and energies, per Co, are from rougher runs with fewer k-points, on the structure relaxed from parallel spins. With the two compared states relaxed and with the full k-points, this state lies 3.6 meV per Co below the state without moments."]}}